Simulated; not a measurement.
{"material": "Zn(0001) on SiC(110) (zinc blende structure)", "family": "metal films on covalent crystals", "design": {"metal": "Zn(0001)", "substrate": "SiC(110)"}, "interface": "Zn(0001) on SiC(110) (zinc blende structure)", "metal_structure": "hcp", "model": "A clean film on a clean face, at 0 K. It is strained to a common cell with at least six of its atoms to a layer, and never to a smaller one or a multiple of that, even where the two lattices match, so it usually meets the face at many different sites. The work of adhesion is the work to part them, or twice the metal's surface energy if that is less. The contact angle follows from it by the Young–Dupré equation.", "method": "r²SCAN+rVV10 with PAW at 450 eV, in the DFT code. The learned potential PET-MAD searched for the face's reconstruction and the film's placing, and DFT relaxed the lowest that it found, with the ceramic's lower half held and the film's outer layers rigid. There is no dipole correction. Each material's crystal and surface energy, and an insulator's band edges, were calculated once beforehand, and aren't among this design's timed runs.", "check_against_measurements": {"summary": "This method failed its check. The work of adhesion was compared with published wetting, mostly read at second hand. Nearly all is of liquid drops, whose works were divided by 0.78, the median ratio of the liquids' measured tensions to the calculated surface energies. On 27 pairs, changes were 0.65 J/m² off, where 0.45 was allowed and predicting none gives 0.61, and the values were 0.7 J/m² too high on average, perhaps because the measured faces were oxidised. Changes of metal on one crystal were 0.44 off, against 0.70, and changes of crystal 0.92, against 0.36. The angle was not scored, and the height and the barrier are unchecked. Only six of the listed crystals were compared, and no film of Sb, Bi or a compound.", "properties": {}}, "warnings": ["A barrier below about 1 eV may be no barrier at all, since r²SCAN's Fermi level stops near its own conduction edge, which lies up to 0.8 eV below HSE06's."], "work_of_adhesion_J_per_m2": 1.15, "work_to_part_J_per_m2": 1.75, "work_to_part_before_sides_relax_J_per_m2": 3.14, "work_to_part_by_PET_MAD_J_per_m2": 1.56, "given_back_as_sides_relax_J_per_m2": {"film": 0.83, "ceramic": 0.56}, "contact_angle_degrees": 0, "metal_surface_energy_J_per_m2": 0.58, "ceramic_surface_energy_mean_of_both_faces_J_per_m2": 3.4, "first_layer_above_highest_ceramic_atom_angstrom": 2.25, "first_layer_to_nearest_ceramic_atom": {"Zn–C": {"least_angstrom": 2.02, "mean_angstrom": 2.71, "film_atoms": 14, "film_atoms_near_the_least": 6, "near_means_within_angstrom": 0.35}, "Zn–Si": {"least_angstrom": 2.61, "mean_angstrom": 2.88, "film_atoms": 14, "film_atoms_near_the_least": 9, "near_means_within_angstrom": 0.35}}, "in_the_top_angstrom_of_a_cell_of_the_bare_face": "1 C and 1 Si", "area_angstrom2": 80.3, "film_principal_strains": [0.0076, -0.0401], "angle_as_laid_between_film_shortest_in_plane_bond_and_face_shortest_repeat_degrees": 0.0, "k_mesh": [6, 2, 1], "electron_barrier_with_HSE06_edges_eV": 0.58, "ceramic_HSE06_gap_on_its_mesh_eV": 2.22, "barrier_range_over_the_middle_atoms_eV": 0.2, "barrier_definition": "The bulk's HSE06 conduction edge, lined up on the electrostatic potential at the slab's middle atoms, less the slab's r²SCAN+rVV10 Fermi level. The range is the span of those atoms' line-ups. That span is between single sites of a thin, relaxed slab, and isn't the mean's error. In 173 test designs the innermost atoms alone moved the mean by at most about 0.25 eV.", "bulk_HSE06_and_r2SCAN_edges_seconds_on_16_CPUs": 9, "structure_relaxed_by_PET_MAD": {"cell_angstrom": [[0.0, 4.352, 0.0], [-18.462, 0.0, 0.0], [0.0, 0.0, 28.456]], "elements": ["C", "C", "C", "C", "C", "C", "Si", "Si", "Si", "Si", "Si", "Si", "C", "C", "C", "C", "C", "C", "Si", "Si", "Si", "Si", "Si", "Si", "C", "C", "C", "C", "C", "C", "Si", "Si", "Si", "Si", "Si", "Si", "C", "C", "C", "C", "C", "C", "Si", "Si", "Si", "Si", "Si", "Si", "C", "C", "C", "C", "C", "C", "Si", "Si", "Si", "Si", "Si", "Si", "C", "C", "C", "C", "C", "C", "Si", "Si", "Si", "Si", "Si", "Si", "Zn", "Zn", "Zn", "Zn", "Zn", "Zn", "Zn", "Zn", "Zn", "Zn", "Zn", "Zn", "Zn", "Zn", "Zn", "Zn", "Zn", "Zn", "Zn", "Zn", "Zn", "Zn", "Zn", "Zn", "Zn", "Zn", "Zn", "Zn", "Zn", "Zn", "Zn", "Zn", "Zn", "Zn", "Zn", "Zn", "Zn", "Zn", "Zn", "Zn", "Zn", "Zn", "Zn", "Zn", "Zn", "Zn", "Zn", "Zn", "Zn", "Zn", "Zn", "Zn", "Zn", "Zn", "Zn", "Zn"], "positions_angstrom": [[-13.84, 3.303, 5.5], [-10.763, 3.303, 5.5], [-7.686, 3.303, 5.5], [-4.609, 3.303, 5.5], [-1.532, 3.303, 5.5], [-16.917, 3.303, 5.5], [-15.378, 4.153, 5.724], [-12.301, 4.153, 5.724], [-9.224, 4.153, 5.724], [-6.147, 4.153, 5.724], [-3.07, 4.153, 5.724], [-18.455, 4.153, 5.724], [-15.382, 1.123, 7.006], [-12.304, 1.123, 7.006], [-9.228, 1.123, 7.006], [-6.15, 1.123, 7.006], [-3.073, 1.123, 7.006], [-18.459, 1.123, 7.006], [-13.843, 2.186, 6.974], [-10.766, 2.186, 6.974], [-7.689, 2.186, 6.974], [-4.612, 2.186, 6.974], [-1.535, 2.186, 6.974], [-16.92, 2.186, 6.974], [-13.847, 3.264, 8.569], [-10.77, 3.264, 8.569], [-7.693, 3.264, 8.569], [-4.616, 3.264, 8.569], [-1.539, 3.264, 8.569], [-16.924, 3.264, 8.569], [-15.385, 0.0, 8.569], [-12.308, 0.0, 8.569], [-9.231, 0.0, 8.569], [-6.154, 0.0, 8.569], [-3.077, 0.0, 8.569], [0.0, 0.0, 8.569], [-15.382, 1.09, 10.101], [-12.307, 1.096, 10.096], [-9.232, 1.096, 10.096], [-6.158, 1.089, 10.101], [-3.076, 1.08, 10.104], [-0.001, 1.08, 10.103], [-13.844, 2.181, 10.106], [-10.77, 2.181, 10.105], [-7.694, 2.18, 10.106], [-4.62, 2.169, 10.102], [-1.538, 2.161, 10.102], [-16.919, 2.17, 10.101], [-13.839, 3.29, 11.66], [-10.77, 3.287, 11.657], [-7.702, 3.29, 11.66], [-4.626, 3.266, 11.649], [-1.539, 3.234, 11.688], [-16.913, 3.267, 11.648], [-15.378, 0.011, 11.654], [-12.302, 0.016, 11.644], [-9.237, 0.016, 11.644], [-6.161, 0.009, 11.654], [-3.082, -0.026, 11.64], [-18.457, -0.026, 11.639], [-15.364, 1.131, 13.151], [-12.297, 1.121, 13.138], [-9.244, 1.12, 13.138], [-6.177, 1.129, 13.15], [-3.112, 1.051, 13.158], [-18.428, 1.05, 13.159], [-13.825, 2.144, 13.147], [-10.769, 2.144, 13.153], [-7.715, 2.143, 13.147], [-4.623, 2.134, 13.158], [-1.538, 2.026, 13.153], [-16.918, 2.135, 13.155], [-18.721, 1.888, 15.979], [-17.994, 4.08, 14.672], [-21.285, 1.89, 15.996], [-19.995, 4.082, 16.225], [-23.686, 2.579, 15.823], [-21.995, 4.086, 14.677], [-26.326, 2.565, 15.79], [-24.926, 4.547, 14.908], [-29.242, 2.525, 15.784], [-27.795, 4.431, 14.859], [-32.14, 2.559, 15.789], [-30.685, 4.44, 14.864], [-34.777, 2.565, 15.827], [-33.55, 4.534, 14.905], [-20.001, 2.66, 18.335], [-18.605, 4.84, 18.334], [-22.725, 2.68, 18.279], [-21.4, 4.838, 18.334], [-25.308, 2.637, 18.282], [-23.907, 4.82, 17.375], [-27.913, 2.642, 18.182], [-26.594, 4.812, 17.363], [-30.55, 2.643, 18.186], [-29.235, 4.795, 17.356], [-33.156, 2.639, 18.282], [-31.879, 4.81, 17.366], [-17.286, 2.678, 18.277], [-34.562, 4.815, 17.388], [-18.681, 1.977, 20.586], [-17.362, 4.152, 20.586], [-21.319, 1.977, 20.586], [-20.0, 4.152, 20.586], [-23.956, 1.977, 20.586], [-22.637, 4.152, 20.586], [-26.594, 1.977, 20.586], [-25.275, 4.152, 20.586], [-29.231, 1.977, 20.586], [-27.912, 4.152, 20.586], [-31.868, 1.977, 20.586], [-30.55, 4.152, 20.586], [-34.506, 1.977, 20.586], [-33.187, 4.152, 20.586], [-20.0, 2.702, 22.956], [-18.681, 4.878, 22.956], [-22.637, 2.702, 22.956], [-21.318, 4.878, 22.956], [-25.275, 2.702, 22.956], [-23.956, 4.878, 22.956], [-27.912, 2.702, 22.956], [-26.594, 4.878, 22.956], [-30.55, 2.702, 22.956], [-29.231, 4.878, 22.956], [-33.187, 2.702, 22.956], [-31.868, 4.878, 22.956], [-17.362, 2.702, 22.956], [-34.506, 4.878, 22.956]]}, "structure_relaxed_by_DFT": {"cell_angstrom": [[0.0, 4.352, 0.0], [-18.462, 0.0, 0.0], [0.0, 0.0, 28.456]], "elements": ["C", "C", "C", "C", "C", "C", "Si", "Si", "Si", "Si", "Si", "Si", "C", "C", "C", "C", "C", "C", "Si", "Si", "Si", "Si", "Si", "Si", "C", "C", "C", "C", "C", "C", "Si", "Si", "Si", "Si", "Si", "Si", "C", "C", "C", "C", "C", "C", "Si", "Si", "Si", "Si", "Si", "Si", "C", "C", "C", "C", "C", "C", "Si", "Si", "Si", "Si", "Si", "Si", "C", "C", "C", "C", "C", "C", "Si", "Si", "Si", "Si", "Si", "Si", "Zn", "Zn", "Zn", "Zn", "Zn", "Zn", "Zn", "Zn", "Zn", "Zn", "Zn", "Zn", "Zn", "Zn", "Zn", "Zn", "Zn", "Zn", "Zn", "Zn", "Zn", "Zn", "Zn", "Zn", "Zn", "Zn", "Zn", "Zn", "Zn", "Zn", "Zn", "Zn", "Zn", "Zn", "Zn", "Zn", "Zn", "Zn", "Zn", "Zn", "Zn", "Zn", "Zn", "Zn", "Zn", "Zn", "Zn", "Zn", "Zn", "Zn", "Zn", "Zn", "Zn", "Zn", "Zn", "Zn"], "positions_angstrom": [[-13.84, 3.303, 5.5], [-10.763, 3.303, 5.5], [-7.686, 3.303, 5.5], [-4.609, 3.303, 5.5], [-1.532, 3.303, 5.5], [-16.917, 3.303, 5.5], [-15.378, 4.153, 5.724], [-12.301, 4.153, 5.724], [-9.224, 4.153, 5.724], [-6.147, 4.153, 5.724], [-3.07, 4.153, 5.724], [-18.455, 4.153, 5.724], [-15.382, 1.123, 7.006], [-12.304, 1.123, 7.006], [-9.228, 1.123, 7.006], [-6.15, 1.123, 7.006], [-3.073, 1.123, 7.006], [-18.459, 1.123, 7.006], [-13.843, 2.186, 6.974], [-10.766, 2.186, 6.974], [-7.689, 2.186, 6.974], [-4.612, 2.186, 6.974], [-1.535, 2.186, 6.974], [-16.92, 2.186, 6.974], [-13.847, 3.264, 8.569], [-10.77, 3.264, 8.569], [-7.693, 3.264, 8.569], [-4.616, 3.264, 8.569], [-1.539, 3.264, 8.569], [-16.924, 3.264, 8.569], [-15.385, 0.0, 8.569], [-12.308, 0.0, 8.569], [-9.231, 0.0, 8.569], [-6.154, 0.0, 8.569], [-3.077, 0.0, 8.569], [0.0, 0.0, 8.569], [-15.382, 1.094, 10.099], [-12.307, 1.101, 10.095], [-9.232, 1.102, 10.095], [-6.157, 1.095, 10.099], [-3.074, 1.082, 10.105], [-0.002, 1.082, 10.105], [-13.844, 2.185, 10.107], [-10.77, 2.187, 10.106], [-7.694, 2.185, 10.107], [-4.619, 2.173, 10.101], [-1.538, 2.165, 10.108], [-16.919, 2.173, 10.101], [-13.84, 3.296, 11.657], [-10.77, 3.296, 11.654], [-7.699, 3.297, 11.656], [-4.627, 3.271, 11.642], [-1.538, 3.234, 11.698], [-16.912, 3.27, 11.643], [-15.379, 0.014, 11.653], [-12.303, 0.02, 11.646], [-9.236, 0.021, 11.646], [-6.16, 0.015, 11.654], [-3.081, -0.024, 11.646], [-18.457, -0.025, 11.646], [-15.364, 1.13, 13.152], [-12.298, 1.13, 13.131], [-9.241, 1.132, 13.13], [-6.175, 1.132, 13.152], [-3.117, 1.052, 13.168], [-18.423, 1.052, 13.168], [-13.828, 2.147, 13.142], [-10.77, 2.148, 13.145], [-7.71, 2.149, 13.142], [-4.625, 2.136, 13.148], [-1.538, 2.023, 13.174], [-16.914, 2.136, 13.149], [-18.704, 1.85, 15.99], [-17.932, 4.078, 14.673], [-21.304, 1.849, 15.985], [-20.007, 4.021, 16.11], [-23.731, 2.538, 15.824], [-22.085, 4.08, 14.672], [-26.389, 2.556, 15.746], [-24.951, 4.544, 14.917], [-29.23, 2.558, 15.724], [-27.8, 4.562, 14.932], [-32.079, 2.554, 15.747], [-30.668, 4.557, 14.93], [-34.739, 2.538, 15.822], [-33.519, 4.543, 14.918], [-20.002, 2.656, 18.303], [-18.624, 4.824, 18.29], [-22.707, 2.666, 18.274], [-21.378, 4.824, 18.294], [-25.29, 2.644, 18.246], [-23.89, 4.81, 17.368], [-27.912, 2.655, 18.155], [-26.573, 4.82, 17.357], [-30.55, 2.654, 18.152], [-29.234, 4.819, 17.316], [-33.174, 2.642, 18.248], [-31.894, 4.817, 17.358], [-17.296, 2.666, 18.273], [-34.574, 4.81, 17.373], [-18.682, 1.985, 20.558], [-17.363, 4.161, 20.558], [-21.319, 1.985, 20.558], [-20.0, 4.161, 20.558], [-23.956, 1.985, 20.558], [-22.638, 4.161, 20.558], [-26.594, 1.985, 20.558], [-25.275, 4.161, 20.558], [-29.231, 1.985, 20.558], [-27.913, 4.161, 20.558], [-31.869, 1.985, 20.558], [-30.55, 4.161, 20.558], [-34.506, 1.985, 20.558], [-33.188, 4.161, 20.558], [-20.0, 2.711, 22.928], [-18.682, 4.886, 22.928], [-22.638, 2.711, 22.928], [-21.319, 4.886, 22.928], [-25.275, 2.711, 22.928], [-23.956, 4.886, 22.928], [-27.913, 2.711, 22.928], [-26.594, 4.886, 22.928], [-30.55, 2.711, 22.928], [-29.231, 4.886, 22.928], [-33.188, 2.711, 22.928], [-31.869, 4.886, 22.928], [-17.363, 2.711, 22.928], [-34.506, 4.886, 22.928]]}, "work_of_adhesion_is_capped": "The calculated work to part is larger than the metal's own work of cohesion, so the work of adhesion is the latter. The work to part is the interface's, and a margin of under about 0.1 J/m² doesn't settle which would break first.", "run_times": ["search of a film's placings with PET-MAD (128 atoms): 120 s on 16 vCPUs (Intel Xeon).", "r²SCAN+rVV10 relaxation of a slab, 5 runs (56 to 128 atoms): 116 to 1,744 s each on 16 vCPUs (Intel Xeon).", "r²SCAN+rVV10 levels of a slab (128 atoms): 156 s on 16 vCPUs (Intel Xeon)."]}